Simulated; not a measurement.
{"series": "Core levels after adsorption of HfCp(NMe2)3 on monoclinic HfO₂(-111)", "what_changes": "how the surface is ended", "about": "These values are gathered from the members' own records, and the series may have further members that aren't given here. A pair of members is compared in the methods that have both. The methods disagree on it if two put it in opposite orders, each by more than any stated margin, and it's otherwise too close to tell if one is within that margin. Signs are counted likewise. A percentage is null where the mean size is within the margin. Agreement between methods doesn't show that they're right.", "quantities": [{"quantity": "Hf 4f7/2 binding energy from the clean face's vacuum level, in eV", "methods_and_checks": ["Plane-wave PAW DFT in VASP 6.6.1, as the difference of total energies with and without a core hole, corrected on a surface for the hole's periodic images. Each functional takes the same structure, which r²SCAN+rVV10 in our DFT code relaxed, mostly from a learned potential's proposal. Each element's binding energies are tied to one measured line, so the functionals' agreement on their size shows little, and it's their changes between members that test them. The runs have a frozen core, and on our test molecules r²SCAN's 2p shifts of Al, Si, P and S were on average 6 to 7% larger than all-electron PySCF's, by up to 0.6 eV, and some metals' were off by as large a share or more. A small shift whose initial- and final-state parts nearly cancel can be off by a larger one. A member with unlike atoms of an element gives the sort that its note names. Unless the quantity names an element, that atom can be of another element from one member to the next, as the one that binds comes first. Outside metals each face has its own zero, its vacuum level, so a change of binding energy between faces includes that of their potentials, and spectra wouldn't show it as it stands. Members can differ in their site and coverage, and their own records have the known errors."], "members": [{"member": "bare monoclinic HfO₂(-111)", "note": "4f7/2 of Hf in HfCp(NMe2)3, bonded to 3 N and 5 C, and to 2 O of the surface; its sort is unchecked against measurements", "r²SCAN": 21.17, "HSE06": 21.12, "PBEsol": 20.85}, {"member": "fluorinated monoclinic HfO₂(-111), with 18.3 F per nm²", "note": "4f7/2 of Hf in HfCp(NMe2)3, bonded to 3 N and 5 C, and to F of the surface; its sort is unchecked against measurements", "r²SCAN": 22.54, "HSE06": 22.55, "PBEsol": 22.16}, {"member": "hydroxylated monoclinic HfO₂(-111), with 2.3 terminal OH and 2.3 bridging OH per nm²", "note": "4f7/2 of Hf in HfCp(NMe2)3, bonded to 3 N and 5 C; its own record has a doubt; its sort is unchecked against measurements", "r²SCAN": 21.22, "HSE06": 21.19, "PBEsol": 20.9}], "agreement": {"margin": 0.1, "all methods": {"on_each_member's_sign": {"agree": 3, "disagree": 0}, "on_each_pair's_order": {"agree": 2, "disagree": 0, "too_close_to_tell": 1}}, "HSE06 against r²SCAN": {"on_each_member's_sign": {"agree": 3, "disagree": 0}, "on_each_pair's_order": {"agree": 2, "disagree": 0, "too_close_to_tell": 1}, "mean_difference": -0.0233, "mean_absolute_difference_as_percent_of_the_mean_size": 0.1, "mean_absolute_difference_in_changes_between_members_as_percent_of_their_mean_size": 4.4}, "PBEsol against r²SCAN": {"on_each_member's_sign": {"agree": 3, "disagree": 0}, "on_each_pair's_order": {"agree": 2, "disagree": 0, "too_close_to_tell": 1}, "mean_difference": -0.34, "mean_absolute_difference_as_percent_of_the_mean_size": 1.6, "mean_absolute_difference_in_changes_between_members_as_percent_of_their_mean_size": 4.4}}}, {"quantity": "shift from free HfCp(NMe2)3's Hf bonded to 3 N and 5 C, in eV", "methods_and_checks": ["Plane-wave PAW DFT in VASP 6.6.1, as the difference of total energies with and without a core hole, corrected on a surface for the hole's periodic images. Each functional takes the same structure, which r²SCAN+rVV10 in our DFT code relaxed, mostly from a learned potential's proposal. Each element's binding energies are tied to one measured line, so the functionals' agreement on their size shows little, and it's their changes between members that test them. The runs have a frozen core, and on our test molecules r²SCAN's 2p shifts of Al, Si, P and S were on average 6 to 7% larger than all-electron PySCF's, by up to 0.6 eV, and some metals' were off by as large a share or more. A small shift whose initial- and final-state parts nearly cancel can be off by a larger one. A member with unlike atoms of an element gives the sort that its note names. Unless the quantity names an element, that atom can be of another element from one member to the next, as the one that binds comes first. Outside metals each face has its own zero, its vacuum level, so a change of binding energy between faces includes that of their potentials, and spectra wouldn't show it as it stands. Members can differ in their site and coverage, and their own records have the known errors."], "members": [{"member": "bare monoclinic HfO₂(-111)", "note": "4f7/2 of Hf in HfCp(NMe2)3, bonded to 3 N and 5 C, and to 2 O of the surface; counted from free HfCp(NMe2)3's Hf bonded to 3 N and 5 C; its sort is unchecked against measurements", "r²SCAN": 0.73, "HSE06": 0.73, "PBEsol": 0.68}, {"member": "fluorinated monoclinic HfO₂(-111), with 18.3 F per nm²", "note": "4f7/2 of Hf in HfCp(NMe2)3, bonded to 3 N and 5 C, and to F of the surface; counted from free HfCp(NMe2)3's Hf bonded to 3 N and 5 C; its sort is unchecked against measurements", "r²SCAN": 2.1, "HSE06": 2.17, "PBEsol": 1.99}, {"member": "hydroxylated monoclinic HfO₂(-111), with 2.3 terminal OH and 2.3 bridging OH per nm²", "note": "4f7/2 of Hf in HfCp(NMe2)3, bonded to 3 N and 5 C; counted from free HfCp(NMe2)3's Hf bonded to 3 N and 5 C; its own record has a doubt; its sort is unchecked against measurements", "r²SCAN": 0.78, "HSE06": 0.8, "PBEsol": 0.73}], "agreement": {"margin": 0.1, "all methods": {"on_each_member's_sign": {"agree": 3, "disagree": 0}, "on_each_pair's_order": {"agree": 2, "disagree": 0, "too_close_to_tell": 1}}, "HSE06 against r²SCAN": {"on_each_member's_sign": {"agree": 3, "disagree": 0}, "on_each_pair's_order": {"agree": 2, "disagree": 0, "too_close_to_tell": 1}, "mean_difference": 0.03, "mean_absolute_difference_as_percent_of_the_mean_size": 2.5, "mean_absolute_difference_in_changes_between_members_as_percent_of_their_mean_size": 5.1}, "PBEsol against r²SCAN": {"on_each_member's_sign": {"agree": 3, "disagree": 0}, "on_each_pair's_order": {"agree": 2, "disagree": 0, "too_close_to_tell": 1}, "mean_difference": -0.07, "mean_absolute_difference_as_percent_of_the_mean_size": 5.8, "mean_absolute_difference_in_changes_between_members_as_percent_of_their_mean_size": 4.4}}}, {"quantity": "N 1s binding energy from the clean face's vacuum level, in eV", "methods_and_checks": ["Plane-wave PAW DFT in VASP 6.6.1, as the difference of total energies with and without a core hole, corrected on a surface for the hole's periodic images. Each functional takes the same structure, which r²SCAN+rVV10 in our DFT code relaxed, mostly from a learned potential's proposal. Each element's binding energies are tied to one measured line, so the functionals' agreement on their size shows little, and it's their changes between members that test them. The runs have a frozen core, and on our test molecules r²SCAN's 2p shifts of Al, Si, P and S were on average 6 to 7% larger than all-electron PySCF's, by up to 0.6 eV, and some metals' were off by as large a share or more. A small shift whose initial- and final-state parts nearly cancel can be off by a larger one. A member with unlike atoms of an element gives the sort that its note names. Unless the quantity names an element, that atom can be of another element from one member to the next, as the one that binds comes first. Outside metals each face has its own zero, its vacuum level, so a change of binding energy between faces includes that of their potentials, and spectra wouldn't show it as it stands. Members can differ in their site and coverage, and their own records have the known errors."], "members": [{"member": "bare monoclinic HfO₂(-111)", "note": "1s of N in HfCp(NMe2)3, bonded to 2 C and Hf, and to Hf of the surface; the mean of 1 at 402.93 and 1 at 403.27 in r²SCAN; its sort is unchecked against measurements", "r²SCAN": 403.1, "HSE06": 403.17, "PBEsol": 403.26}, {"member": "fluorinated monoclinic HfO₂(-111), with 18.3 F per nm²", "note": "1s of N in HfCp(NMe2)3, bonded to 2 C and Hf, and to Hf of the surface; its sort is unchecked against measurements", "r²SCAN": 405.78, "HSE06": 405.95, "PBEsol": 405.82}, {"member": "hydroxylated monoclinic HfO₂(-111), with 2.3 terminal OH and 2.3 bridging OH per nm²", "note": "1s of N in HfCp(NMe2)3, bonded to 2 C and Hf, and to Hf of the surface; its own record has a doubt; its sort is unchecked against measurements", "r²SCAN": 403.55, "HSE06": 403.62, "PBEsol": 403.66}], "agreement": {"margin": 0.1, "all methods": {"on_each_member's_sign": {"agree": 3, "disagree": 0}, "on_each_pair's_order": {"agree": 3, "disagree": 0}}, "HSE06 against r²SCAN": {"on_each_member's_sign": {"agree": 3, "disagree": 0}, "on_each_pair's_order": {"agree": 3, "disagree": 0}, "mean_difference": 0.103, "mean_absolute_difference_as_percent_of_the_mean_size": 0.0, "mean_absolute_difference_in_changes_between_members_as_percent_of_their_mean_size": 3.7}, "PBEsol against r²SCAN": {"on_each_member's_sign": {"agree": 3, "disagree": 0}, "on_each_pair's_order": {"agree": 3, "disagree": 0}, "mean_difference": 0.103, "mean_absolute_difference_as_percent_of_the_mean_size": 0.0, "mean_absolute_difference_in_changes_between_members_as_percent_of_their_mean_size": 4.5}}}, {"quantity": "shift from free HfCp(NMe2)3's N bonded to 2 C and Hf, in eV", "methods_and_checks": ["Plane-wave PAW DFT in VASP 6.6.1, as the difference of total energies with and without a core hole, corrected on a surface for the hole's periodic images. Each functional takes the same structure, which r²SCAN+rVV10 in our DFT code relaxed, mostly from a learned potential's proposal. Each element's binding energies are tied to one measured line, so the functionals' agreement on their size shows little, and it's their changes between members that test them. The runs have a frozen core, and on our test molecules r²SCAN's 2p shifts of Al, Si, P and S were on average 6 to 7% larger than all-electron PySCF's, by up to 0.6 eV, and some metals' were off by as large a share or more. A small shift whose initial- and final-state parts nearly cancel can be off by a larger one. A member with unlike atoms of an element gives the sort that its note names. Unless the quantity names an element, that atom can be of another element from one member to the next, as the one that binds comes first. Outside metals each face has its own zero, its vacuum level, so a change of binding energy between faces includes that of their potentials, and spectra wouldn't show it as it stands. Members can differ in their site and coverage, and their own records have the known errors."], "members": [{"member": "bare monoclinic HfO₂(-111)", "note": "1s of N in HfCp(NMe2)3, bonded to 2 C and Hf, and to Hf of the surface; the mean of 1 at 0.05 and 1 at 0.39 in r²SCAN; counted from free HfCp(NMe2)3's N bonded to 2 C and Hf (the mean of 3 such atoms, at 402.88 eV in r²SCAN, which lie from 402.71 to 402.98); its sort is unchecked against measurements", "r²SCAN": 0.22, "HSE06": 0.3, "PBEsol": 0.18}, {"member": "fluorinated monoclinic HfO₂(-111), with 18.3 F per nm²", "note": "1s of N in HfCp(NMe2)3, bonded to 2 C and Hf, and to Hf of the surface; counted from free HfCp(NMe2)3's N bonded to 2 C and Hf (the mean of 3 such atoms, at 402.88 eV in r²SCAN, which lie from 402.71 to 402.98); its sort is unchecked against measurements", "r²SCAN": 2.9, "HSE06": 3.08, "PBEsol": 2.74}, {"member": "hydroxylated monoclinic HfO₂(-111), with 2.3 terminal OH and 2.3 bridging OH per nm²", "note": "1s of N in HfCp(NMe2)3, bonded to 2 C and Hf, and to Hf of the surface; counted from free HfCp(NMe2)3's N bonded to 2 C and Hf (the mean of 3 such atoms, at 402.88 eV in r²SCAN, which lie from 402.71 to 402.98); its own record has a doubt; its sort is unchecked against measurements", "r²SCAN": 0.67, "HSE06": 0.75, "PBEsol": 0.59}], "agreement": {"margin": 0.1, "all methods": {"on_each_member's_sign": {"agree": 3, "disagree": 0}, "on_each_pair's_order": {"agree": 3, "disagree": 0}}, "HSE06 against r²SCAN": {"on_each_member's_sign": {"agree": 3, "disagree": 0}, "on_each_pair's_order": {"agree": 3, "disagree": 0}, "mean_difference": 0.113, "mean_absolute_difference_as_percent_of_the_mean_size": 9.0, "mean_absolute_difference_in_changes_between_members_as_percent_of_their_mean_size": 3.7}, "PBEsol against r²SCAN": {"on_each_member's_sign": {"agree": 3, "disagree": 0}, "on_each_pair's_order": {"agree": 3, "disagree": 0}, "mean_difference": -0.0933, "mean_absolute_difference_as_percent_of_the_mean_size": 7.4, "mean_absolute_difference_in_changes_between_members_as_percent_of_their_mean_size": 4.5}}}, {"quantity": "C 1s binding energy from the clean face's vacuum level, in eV", "methods_and_checks": ["Plane-wave PAW DFT in VASP 6.6.1, as the difference of total energies with and without a core hole, corrected on a surface for the hole's periodic images. Each functional takes the same structure, which r²SCAN+rVV10 in our DFT code relaxed, mostly from a learned potential's proposal. Each element's binding energies are tied to one measured line, so the functionals' agreement on their size shows little, and it's their changes between members that test them. The runs have a frozen core, and on our test molecules r²SCAN's 2p shifts of Al, Si, P and S were on average 6 to 7% larger than all-electron PySCF's, by up to 0.6 eV, and some metals' were off by as large a share or more. A small shift whose initial- and final-state parts nearly cancel can be off by a larger one. A member with unlike atoms of an element gives the sort that its note names. Unless the quantity names an element, that atom can be of another element from one member to the next, as the one that binds comes first. Outside metals each face has its own zero, its vacuum level, so a change of binding energy between faces includes that of their potentials, and spectra wouldn't show it as it stands. Members can differ in their site and coverage, and their own records have the known errors."], "members": [{"member": "bare monoclinic HfO₂(-111)", "note": "1s of C in HfCp(NMe2)3, bonded to 3 H and N, and to Hf of the surface; its sort is unchecked against measurements", "r²SCAN": 290.95, "HSE06": 291.01, "PBEsol": 290.87}, {"member": "fluorinated monoclinic HfO₂(-111), with 18.3 F per nm²", "note": "1s of C in HfCp(NMe2)3, bonded to 3 H and N; the mean of 1 at 291.45 and 5 at 292.30 in r²SCAN; its sort is unchecked against measurements", "r²SCAN": 292.16, "HSE06": 292.23, "PBEsol": 292.07}, {"member": "hydroxylated monoclinic HfO₂(-111), with 2.3 terminal OH and 2.3 bridging OH per nm²", "note": "1s of C in HfCp(NMe2)3, bonded to 3 H and N; its own record has a doubt; its sort is unchecked against measurements", "r²SCAN": 290.53, "HSE06": 290.57, "PBEsol": 290.44}], "agreement": {"margin": 0.1, "all methods": {"on_each_member's_sign": {"agree": 3, "disagree": 0}, "on_each_pair's_order": {"agree": 3, "disagree": 0}}, "HSE06 against r²SCAN": {"on_each_member's_sign": {"agree": 3, "disagree": 0}, "on_each_pair's_order": {"agree": 3, "disagree": 0}, "mean_difference": 0.0567, "mean_absolute_difference_as_percent_of_the_mean_size": 0.0, "mean_absolute_difference_in_changes_between_members_as_percent_of_their_mean_size": 1.8}, "PBEsol against r²SCAN": {"on_each_member's_sign": {"agree": 3, "disagree": 0}, "on_each_pair's_order": {"agree": 3, "disagree": 0}, "mean_difference": -0.0867, "mean_absolute_difference_as_percent_of_the_mean_size": 0.0, "mean_absolute_difference_in_changes_between_members_as_percent_of_their_mean_size": 0.6}}}, {"quantity": "shift from free HfCp(NMe2)3's C bonded to 3 H and N, in eV", "methods_and_checks": ["Plane-wave PAW DFT in VASP 6.6.1, as the difference of total energies with and without a core hole, corrected on a surface for the hole's periodic images. Each functional takes the same structure, which r²SCAN+rVV10 in our DFT code relaxed, mostly from a learned potential's proposal. Each element's binding energies are tied to one measured line, so the functionals' agreement on their size shows little, and it's their changes between members that test them. The runs have a frozen core, and on our test molecules r²SCAN's 2p shifts of Al, Si, P and S were on average 6 to 7% larger than all-electron PySCF's, by up to 0.6 eV, and some metals' were off by as large a share or more. A small shift whose initial- and final-state parts nearly cancel can be off by a larger one. A member with unlike atoms of an element gives the sort that its note names. Unless the quantity names an element, that atom can be of another element from one member to the next, as the one that binds comes first. Outside metals each face has its own zero, its vacuum level, so a change of binding energy between faces includes that of their potentials, and spectra wouldn't show it as it stands. Members can differ in their site and coverage, and their own records have the known errors."], "members": [{"member": "bare monoclinic HfO₂(-111)", "note": "1s of C in HfCp(NMe2)3, bonded to 3 H and N, and to Hf of the surface; counted from free HfCp(NMe2)3's C bonded to 3 H and N; its sort is unchecked against measurements", "r²SCAN": 0.2, "HSE06": 0.24, "PBEsol": 0.14}, {"member": "fluorinated monoclinic HfO₂(-111), with 18.3 F per nm²", "note": "1s of C in HfCp(NMe2)3, bonded to 3 H and N; the mean of 1 at 0.70 and 5 at 1.55 in r²SCAN; counted from free HfCp(NMe2)3's C bonded to 3 H and N; its sort is unchecked against measurements", "r²SCAN": 1.41, "HSE06": 1.46, "PBEsol": 1.34}, {"member": "hydroxylated monoclinic HfO₂(-111), with 2.3 terminal OH and 2.3 bridging OH per nm²", "note": "1s of C in HfCp(NMe2)3, bonded to 3 H and N; counted from free HfCp(NMe2)3's C bonded to 3 H and N; its own record has a doubt; its sort is unchecked against measurements", "r²SCAN": -0.23, "HSE06": -0.2, "PBEsol": -0.29}], "agreement": {"margin": 0.1, "all methods": {"on_each_member's_sign": {"agree": 3, "disagree": 0}, "on_each_pair's_order": {"agree": 3, "disagree": 0}}, "HSE06 against r²SCAN": {"on_each_member's_sign": {"agree": 3, "disagree": 0}, "on_each_pair's_order": {"agree": 3, "disagree": 0}, "mean_difference": 0.04, "mean_absolute_difference_as_percent_of_the_mean_size": 6.5, "mean_absolute_difference_in_changes_between_members_as_percent_of_their_mean_size": 1.2}, "PBEsol against r²SCAN": {"on_each_member's_sign": {"agree": 3, "disagree": 0}, "on_each_pair's_order": {"agree": 3, "disagree": 0}, "mean_difference": -0.0633, "mean_absolute_difference_as_percent_of_the_mean_size": 10.3, "mean_absolute_difference_in_changes_between_members_as_percent_of_their_mean_size": 0.6}}}, {"quantity": "shift from free HfCp(NMe2)3's C bonded to H, 2 C and Hf, in eV", "methods_and_checks": ["Plane-wave PAW DFT in VASP 6.6.1, as the difference of total energies with and without a core hole, corrected on a surface for the hole's periodic images. Each functional takes the same structure, which r²SCAN+rVV10 in our DFT code relaxed, mostly from a learned potential's proposal. Each element's binding energies are tied to one measured line, so the functionals' agreement on their size shows little, and it's their changes between members that test them. The runs have a frozen core, and on our test molecules r²SCAN's 2p shifts of Al, Si, P and S were on average 6 to 7% larger than all-electron PySCF's, by up to 0.6 eV, and some metals' were off by as large a share or more. A small shift whose initial- and final-state parts nearly cancel can be off by a larger one. A member with unlike atoms of an element gives the sort that its note names. Unless the quantity names an element, that atom can be of another element from one member to the next, as the one that binds comes first. Outside metals each face has its own zero, its vacuum level, so a change of binding energy between faces includes that of their potentials, and spectra wouldn't show it as it stands. Members can differ in their site and coverage, and their own records have the known errors."], "members": [{"member": "bare monoclinic HfO₂(-111)", "note": "1s of C in HfCp(NMe2)3, bonded to H, 2 C and Hf; counted from free HfCp(NMe2)3's C bonded to H, 2 C and Hf; its sort is unchecked against measurements", "r²SCAN": -0.19, "HSE06": -0.2, "PBEsol": -0.17}, {"member": "fluorinated monoclinic HfO₂(-111), with 18.3 F per nm²", "note": "1s of C in HfCp(NMe2)3, bonded to H, 2 C and Hf; counted from free HfCp(NMe2)3's C bonded to H, 2 C and Hf; its sort is unchecked against measurements", "r²SCAN": 1.29, "HSE06": 1.35, "PBEsol": 1.18}, {"member": "hydroxylated monoclinic HfO₂(-111), with 2.3 terminal OH and 2.3 bridging OH per nm²", "note": "1s of C in HfCp(NMe2)3, bonded to H, 2 C and Hf; counted from free HfCp(NMe2)3's C bonded to H, 2 C and Hf; its own record has a doubt; its sort is unchecked against measurements", "r²SCAN": 0.04, "HSE06": 0.04, "PBEsol": 0.01}], "agreement": {"margin": 0.1, "all methods": {"on_each_member's_sign": {"agree": 2, "disagree": 0, "too_close_to_tell": 1}, "on_each_pair's_order": {"agree": 3, "disagree": 0}}, "HSE06 against r²SCAN": {"on_each_member's_sign": {"agree": 2, "disagree": 0, "too_close_to_tell": 1}, "on_each_pair's_order": {"agree": 3, "disagree": 0}, "mean_difference": 0.0167, "mean_absolute_difference_as_percent_of_the_mean_size": 4.6, "mean_absolute_difference_in_changes_between_members_as_percent_of_their_mean_size": 4.7}, "PBEsol against r²SCAN": {"on_each_member's_sign": {"agree": 2, "disagree": 0, "too_close_to_tell": 1}, "on_each_pair's_order": {"agree": 3, "disagree": 0}, "mean_difference": -0.04, "mean_absolute_difference_as_percent_of_the_mean_size": 10.5, "mean_absolute_difference_in_changes_between_members_as_percent_of_their_mean_size": 8.8}}}, {"quantity": "shift from the substrate's own line, of a surface atom that the species has changed, in eV", "methods_and_checks": ["Plane-wave PAW DFT in VASP 6.6.1, as the difference of total energies with and without a core hole, corrected on a surface for the hole's periodic images. Each functional takes the same structure, which r²SCAN+rVV10 in our DFT code relaxed, mostly from a learned potential's proposal. Each element's binding energies are tied to one measured line, so the functionals' agreement on their size shows little, and it's their changes between members that test them. The runs have a frozen core, and on our test molecules r²SCAN's 2p shifts of Al, Si, P and S were on average 6 to 7% larger than all-electron PySCF's, by up to 0.6 eV, and some metals' were off by as large a share or more. A small shift whose initial- and final-state parts nearly cancel can be off by a larger one. A member with unlike atoms of an element gives the sort that its note names. Unless the quantity names an element, that atom can be of another element from one member to the next, as the one that binds comes first. Outside metals each face has its own zero, its vacuum level, so a change of binding energy between faces includes that of their potentials, and spectra wouldn't show it as it stands. Members can differ in their site and coverage, and their own records have the known errors."], "members": [{"member": "bare monoclinic HfO₂(-111)", "note": "4f7/2 of surface Hf bonded to 6 O, and to N of the species; its sort is unchecked against measurements", "r²SCAN": -0.23, "HSE06": -0.24, "PBEsol": -0.23}, {"member": "fluorinated monoclinic HfO₂(-111), with 18.3 F per nm²", "note": "4f7/2 of surface Hf bonded to 6 F, and to N of the species; its own record has a doubt; its sort is unchecked against measurements. Its energy was slow to settle, probably as electrons drifted into a level that the hole pulls down, so every functional's value may include some or all of that transfer.", "r²SCAN": 1.38, "HSE06": 1.52, "PBEsol": 1.35}, {"member": "hydroxylated monoclinic HfO₂(-111), with 2.3 terminal OH and 2.3 bridging OH per nm²", "note": "4f7/2 of surface Hf bonded to 6 O, and to N of the species; its own record has a doubt; its sort is unchecked against measurements", "r²SCAN": 0.13, "HSE06": 0.15, "PBEsol": 0.1}], "agreement": {"margin": 0.1, "all methods": {"on_each_member's_sign": {"agree": 2, "disagree": 0, "too_close_to_tell": 1}, "on_each_pair's_order": {"agree": 3, "disagree": 0}}, "HSE06 against r²SCAN": {"on_each_member's_sign": {"agree": 3, "disagree": 0}, "on_each_pair's_order": {"agree": 3, "disagree": 0}, "mean_difference": 0.05, "mean_absolute_difference_as_percent_of_the_mean_size": 9.8, "mean_absolute_difference_in_changes_between_members_as_percent_of_their_mean_size": 9.3}, "PBEsol against r²SCAN": {"on_each_member's_sign": {"agree": 2, "disagree": 0, "too_close_to_tell": 1}, "on_each_pair's_order": {"agree": 3, "disagree": 0}, "mean_difference": -0.02, "mean_absolute_difference_as_percent_of_the_mean_size": 3.4, "mean_absolute_difference_in_changes_between_members_as_percent_of_their_mean_size": 1.9}}}]}